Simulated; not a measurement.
{"formula": "BaY2Te4", "space_group": "Pnma", "property": "point defect", "of": {"defect": "interstitial Y"}, "method": {"name": "HSE06 supercell at one k-point, with the atoms held where r²SCAN+rVV10 left them after a search in PBEsol, and corrected for its size", "program": "VASP 6.6.1, with our DFT code for the band gap and the permittivities, and pydefect 0.10.1 for the correction"}, "notes": ["Charges from +3 to −1 were calculated, in a supercell of 84 atoms whose images lie 13.4 Å apart. There, at one mean-value k-point, away from Γ, VASP relaxed 15 defect structures with PBEsol, and then, with r²SCAN+rVV10, the best at each charge that the defect held. A relaxation stops, often at its first step in the second functional, once it is predicted to gain under 4 meV more in the first or 8 meV in the second, and that gain is counted. One that runs out of steps may have up to 50 meV left. The size correction (after Kumagai and Oba) uses a static permittivity of 14.2 to 15.8 by axis.", "Each charge's spin was chosen at a k-point that splits degenerate levels, and in PBEsol unless another came close there, so a higher one may be the true one. Only its likeliest places were calculated, so a lower one may have been missed. Only the nearest neighbours are listed, so longer bonds may be left out.", "The remaining notes are on the crystal's structure and ground state.", "Without spin–orbit coupling, a narrow gap in r²SCAN+rVV10 of a compound of Sb, Te, Hg or Tl can be too wide as well as too narrow.", "With spin–orbit coupling a gap in r²SCAN+rVV10 is usually too narrow, so it needn't be nearer the real one than the gap without."], "caution": "Some of these results are doubtful; see the notes after them.", "structure": {"cell": {"a": 13.708, "b": 4.458, "c": 16.193}, "sites": [["Ba", "4c", 0.2385, 0.25, 0.1695], ["Y", "4c", 0.059, 0.25, 0.3906], ["Y", "4c", 0.0815, 0.25, 0.9036], ["Te", "4c", 0.0914, 0.25, 0.5765], ["Te", "4c", 0.2956, 0.25, 0.8387], ["Te", "4c", 0.3723, 0.25, 0.5292], ["Te", "4c", 0.4726, 0.25, 0.284]], "relaxed_in": "r²SCAN+rVV10", "starting_structure": "a measured one from the Crystallography Open Database"}, "values": {"host_band_gap_eV": 1.41, "stable_charges": [3, 2, 1, 0], "further_charges_may_be_stable": true, "transition_levels": [{"charges": "+3/+2", "above_valence_band_eV": 0.92, "below_conduction_band_eV": 0.48}, {"charges": "+2/+1", "above_valence_band_eV": 1.28, "below_conduction_band_eV": 0.13}, {"charges": "+1/0", "above_valence_band_eV": null, "below_conduction_band_eV": null}]}, "ground_state": {"method": "r²SCAN+rVV10", "program": "our DFT code", "energy_above_hull_meV_per_atom": 0, "magnetic_order": "none"}, "notes_on_the_results": {"notes": ["VASP then ran HSE06 on seven of the defect's structures and on the perfect cell, with the atoms held. Those are the states that were stable in r²SCAN or might become so, and the hybrid hasn't tested any other charge. The valence-band top is the perfect cell's highest level, moved by r²SCAN's step from its k-point to the true top, and the gap of 1.4 eV is HSE06's by our DFT code. These values leave out spin–orbit coupling, which narrows the ground state's gap by 0.20 eV.", "As the Fermi level rises through the gap, the defect's charge goes from +3 to +2, then +1, then 0. (+3/+2) lies 0.92 eV above the valence-band top and 0.48 eV below the conduction-band bottom. (+2/+1) lies 1.28 eV above the valence-band top and 0.13 eV below the conduction-band bottom. (+1/0) isn't settled: at a charge of 0, a further electron may well be held like the one before it, but this method can't show by how much. It isn't known whether the defect can turn negative.", "Counting from the valence-band top, the study from r²SCAN+rVV10's energies, in the same gap, has (+3/+2) at 0.82 eV; (+2/+1) unsettled at 1.19 eV; (+1/0) not settled. That study's energy at a charge of +2 isn't plain r²SCAN's, whose self-interaction tends to spread a carrier. The trapped electron's energy is taken from its orbital, as calculated in the same structure without that carrier. Not all of that study's levels are settled.", "At a charge of +3, it has 5 Te at 2.83 to 3.05 Å and 1 Ba at 3.39 Å. At a charge of +2, with one unpaired electron and 71% of the atoms' spin on two Y, it has 5 Te at 2.86 to 3.05 Å and 1 Ba at 3.36 Å. At a charge of +1, with two unpaired electrons and 58% of the atoms' spin on two Y, it has 5 Te at 2.91 to 3.15 Å, 1 Ba at 3.33 Å and 1 Y at 3.52 Å.", "With self-interaction taken out, the study in r²SCAN traps an electron 0.58 eV from the conduction-band bottom, at a charge of +2. Methods can differ by half an eV or more on such a carrier, even on one structure.", "These further numbers aren't settled. By HSE06's own states, at +3, +2, +1, 0 and −1, (+1/0) lies 0.05 eV inside the conduction band. The energy of so spread an electron depends on the cell. At its one k-point, the perfect crystal's lowest empty level lies 0.31 eV above the conduction-band bottom, and the electron gains up to 0.04 eV by exchange with itself.", "The remaining notes are on the crystal's structure and ground state.", "The ground state's band edges weren't searched for again with spin–orbit coupling, so its gap with that may be too wide."], "on_the_method": {"known_error": "This sort of defect wasn't checked systematically, but donors' levels deeper than 0.1 eV were 0.3 eV from measured ones on average, and anion vacancies' 0.5 eV."}}, "run_times": {"this_property": ["Our DFT code, r²SCAN single point (28 atoms, 12 k-points): 37 s on 4 vCPUs (AMD EPYC).", "Our DFT code, r²SCAN single point (28 atoms, 60 k-points): 29 s on 16 vCPUs (AMD EPYC).", "Our DFT code, r²SCAN single point with band energies, 2 runs (28 atoms, 12 k-points): 16 s (bands at 7 k-points) and 62 s (bands at 76 k-points) on 16 vCPUs (AMD EPYC).", "Our DFT code, HSE06 single point with band energies (28 atoms, 6 k-points, bands at 2 k-points): 6.2 min on 32 vCPUs (Intel Xeon).", "Our DFT code, r²SCAN single point with band energies (28 atoms, 24 k-points, bands at 4 k-points): 62 s on 4 vCPUs (Intel Xeon Platinum 8259CL).", "Our DFT code, r²SCAN DFPT Γ-point phonons, permittivity and Born charges with their ground state (28 atoms, 24 k-points, further k-points of its own for the field's response): 13 s on one H100 GPU.", "pydefect, finite-size charge corrections, 29 runs: 2 to 7 s each on 4 vCPUs (AMD EPYC), summing to 88 s.", "Its runs, timed or not, include those on the perfect crystal, and the semilocal search for the defect's structures."]}}